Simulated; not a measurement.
{"material": "rutile TiO₂ with 2 P for Ti and 2 N for O in 8 formula units, in the lowest arrangement found, stress-free", "wanted": "its permittivity, soft modes and gap, as a capacitor's dielectric", "series": ["rutile TiO₂ with 2 M for Ti and 2 N for O in 8 formula units, in the lowest arrangement found, stress-free: M changes", "rutile TiO₂ with n times 1 P for Ti and 1 N for O, in the lowest arrangement found, stress-free: the share changes"], "method": "Plane-wave PAW DFT in VASP 6.6.1 (a patched build, r10), at 0 K and without spin, in a neutral periodic cell, Ti₆P₂O₁₄N₂. It has a cutoff of 600 eV, mostly the GW potentials, a correction for Pulay stress, and 16 k-points, moved a quarter of a step off Γ. The learned potential PET-MAD relaxed all 96 distinct arrangements of the added and missing atoms. It then searched for distortions from 222 shaken starts, and PBEsol relaxed its lowest 6 minima and went on from the lowest. The arrangements had two searches, of which the second and longer favoured symmetric ones, and replaced the first only if PBEsol put it 3 meV per formula unit lower. Each functional relaxed the atoms and the lattice itself, and went on downhill wherever a vibration at Γ was unstable, alone or with a strain, whose stiffness was taken from the learned potential. So only distortions with this cell's period were tried. Force constants are by central differences: along all 69 directions in PBEsol, and along the soft and polar ones (14 in r²SCAN+rVV10 and 18 in the LDA) in the others, with PBEsol's between the rest. Optical permittivities and Born charges are by perturbation theory, which VASP doesn't have for meta-GGAs. So each permittivity that is labelled r²SCAN+rVV10 has that functional's structure and forces, but PBEsol's optical part and Born charges on that structure. For fields of 1 MV/cm, the atoms are relaxed at fixed strain under the field's forces on their zero-field Born charges, with the symmetry that the field leaves. Gaps are on a finer mesh through Γ. A hybrid's is for the r²SCAN+rVV10 structure, as PBEsol's gap there plus the hybrid's change from it on a coarse mesh. The dielectric-dependent hybrid is PBE0 with its share of exact exchange set to 1 over PBEsol's mean optical permittivity there.", "definitions": "Permittivities are relative and at fixed strain, for one domain with classical ions at 0 K, and have no part from moving walls, hopping defects or carriers. a, b and c are the conventional axes of the ideal rutile structure, as this cell deforms them. Where it shears them, values along a, b and c are along the three perpendicular directions that lie nearest to them. A mean is a third of the trace. A numerical range is for every force constant being 0.1 eV/Å² stiffer or softer, and a permittivity is given as over a value where a direction that carries a dipole is too flat to resolve. The permittivity between two fields is the change in electric displacement over the change in field, each applied to the relaxed cell. An axis's soft mode is the lowest transverse vibration that gives at least a tenth of the ions' permittivity along it, or else the one that gives most. Where several give about a tenth, a slight change in the forces can change which that is. A negative frequency is an imaginary one. A polar distortion is one that allows a polarisation which the ions on their ideal sites wouldn't, and may be only a dopant's off-centring. Shifts are from the nearest ideal sites, less the anions' mean shift. Their polarisation has no part from the electrons, and includes that of the atoms that move around a dopant or vacancy, which isn't ferroelectricity. Space groups hold within 0.012 Å, and coordinations are Hoppe's effective ones. A cell's framework is the bonds of the cations on Ti's sites, up to 1.3 times each one's mean length. The cell counts as its phase while it keeps most of the ideal framework's bonds, gains few others, and keeps roughly its shape, so it may be tilted, distorted, or rebuilt around a dopant.", "known_errors": ["Against measurements, where the first method is judged by marks that were set beforehand. In these checks alone, a cell with any polar distortion counts as having a 1/ε of 0, since none of the measured crystals is ferroelectric.", "1/ε of rutile, anatase, SnO₂ and GeO₂ at room temperature, in r²SCAN+rVV10, PBEsol and the LDA: 7 values are off by a mean 27%, 31% and 21%, or with signs −23%, −31% and −19% (mark 20%). That misses.", "1/ε of rutile, titanates and BaZrO₃ under 50 K, in r²SCAN+rVV10, PBEsol and the LDA: 6 values are off by a mean 32%, 49% and 31%, or with signs −27%, −49% and −2.7% (mark 20%). That misses.", "1/ε between undoped oxides or their axes, in r²SCAN+rVV10, PBEsol and the LDA: 20 changes are off by 23%, 24% and 26% of their mean size (mark 50%); the sign is right in 20, 20 and 20 of 20 (mark 80%). That passes. Scored again afterwards, with each polar cell's own permittivity: 20 changes are off by 24%, 26% and 26% of their mean size; the sign is right in 20, 19 and 20 of 20.", "1/ε with doping or alloying, in rutile, perovskites and MgO, where Al in rutile has only a sign, in r²SCAN+rVV10, PBEsol and the LDA: 7 changes are off by 132%, 122% and 136% of their mean size (mark 50%); the sign is right in 8, 5 and 7 of 10 (mark 80%). That misses. Scored again afterwards, with each polar cell's own permittivity: 7 changes are off by 62%, 72% and 63% of their mean size; the sign is right in 8, 6 and 7 of 10.", "SrTiO₃'s permittivity between ±1 MV/cm at room temperature, from a fit that is probably extrapolated, and which of two directions in rutile a field lowers more, in r²SCAN+rVV10, PBEsol and the LDA: 1 value is off by 39%, 54% and 17%, or with signs 39%, 54% and 17% (mark 30%); the sign is right in 1, 1 and 1 of 1 (mark 100%). That misses.", "Undoped oxides' soft modes at room temperature, in r²SCAN+rVV10, PBEsol and the LDA: 11 values are off by a mean 17%, 27% and 15%, or with signs −14%, −27% and −9% (mark 15%). That misses.", "Undoped oxides' lattice constants at room temperature, in r²SCAN+rVV10, PBEsol and the LDA: 12 values are off by a mean 0.2%, 0.3% and 1.2%, or with signs −0.2%, −0.3% and −1.2% (mark 0.5%). That passes.", "Undoped oxides' optical permittivity, which for the first method is PBEsol's on its structure, in r²SCAN+rVV10, PBEsol and the LDA: 7 values are off by a mean 15%, 16% and 15%, or with signs 15%, 16% and 15% (mark 10%). That misses.", "Undoped oxides' gaps, mostly optical ones, in HSE06, the dielectric-dependent hybrid, r²SCAN+rVV10, PBEsol and the LDA: 18 values are off by a mean 8%, 6%, 29%, 42% and 40%, or with signs −2.6%, 3.0%, −29%, −42% and −40% (mark 10%); 11 changes are off by 38%, 20%, 38%, 48% and 43% of their mean size (mark 50%); the sign is right in 10, 11, 10, 9 and 10 of 11 (mark 80%). That passes.", "Undoped rutile TiO₂ is much too soft here. Its permittivity in r²SCAN+rVV10 is about 270 along a and 440 along c, against a measured 90 and 167 at room temperature, and 115 and 251 at 4 K (Samara and Peercy). So it probably turns polar too readily with strain or dopants. In PBEsol even the stress-free crystal distorts, by its vibration at (½, ½, ¼), which the real one doesn't.", "A ferroelectric cell's permittivity is that of one frozen domain. So a dopant or strain that makes it more polar can lower it here, and yet raise it at room temperature, by bringing the Curie point nearer. No such permittivity has a check against measurements.", "A finer k-mesh moved a soft mode's force constant by up to 0.1 eV/Å² in rutile, anatase and SrTiO₃, which is about 3% of a permittivity of 100, and 30% of one of 1,000. Equivalent axes can differ by as much. Four cases were repeated whole on finer meshes, which moved their gaps by under 1%.", "In the first 63 repeats in Quantum ESPRESSO, with other potentials, PBEsol's 1/ε differed by a median 3%. Soft crystals differed more: KTaO₃'s permittivity was about 330 here and 2,500 there, and BaO's 109 and 75.", "A doped cell is one arrangement, and not an average over them. So the arrangement, and the cell's shape, can decide the sign of a change, and of a trend with the share.", "The learned potential slightly favours polar forms. Of the first 135 cells that were searched again from another seed, two ended lower, by 1 and 4 meV per formula unit. "], "doubts": ["Some of these results are doubtful; see the notes after them."], "static_permittivity_along_a_b_c": {"r²SCAN+rVV10": [21.2, 21.2, 50.5], "PBEsol": [17.8, 17.8, 47.2], "LDA": [26.8, 26.8, 52.1]}, "mean_static_permittivity": {"r²SCAN+rVV10": 31.0, "PBEsol": 27.6, "LDA": 35.2}, "principal_static_permittivities": {"r²SCAN+rVV10": [16.8, 24.3, 51.8], "PBEsol": [11.6, 23.2, 48.0], "LDA": [24.4, 27.2, 54.0]}, "optical_permittivity_along_a_b_c": {"PBEsol on the r²SCAN+rVV10 structure": [5.74, 5.74, 7.44], "PBEsol": [5.47, 5.47, 7.08], "LDA": [5.96, 5.96, 7.63]}, "along c (the most polarisable axis in PBEsol)": {"static_permittivity's_numerical_range": {"r²SCAN+rVV10": [49.5, 51.5], "PBEsol": [46.2, 48.3], "LDA": [51.1, 53.1]}, "permittivity_between_fields_of_±1_MV_per_cm": {"r²SCAN+rVV10": 50.4, "PBEsol": 47.0, "LDA": 51.9}, "polarisation_gained_in_each_field_uC_per_cm2": {"r²SCAN+rVV10": [4.37, 4.37], "PBEsol": [4.07, 4.07], "LDA": [4.51, 4.51]}, "energy_stored_in_each_field_J_per_cm3": {"r²SCAN+rVV10": [2.17, 2.17], "PBEsol": [2.03, 2.03], "LDA": [2.24, 2.24]}}, "soft_mode_along_a_b_c_per_cm": {"r²SCAN+rVV10": [330, 330, 137], "PBEsol": [320, 320, 122], "LDA": [129, 129, 138]}, "its_share_of_the_ions'_permittivity": {"r²SCAN+rVV10": [0.16, 0.16, 0.31], "PBEsol": [0.21, 0.21, 0.21], "LDA": [0.2, 0.2, 0.27]}, "the_cell's_lowest_and_highest_optical_vibration_per_cm": {"PBEsol": [122, 1096]}, "gap_eV": {"r²SCAN+rVV10": 2.55, "PBEsol": 2.39, "LDA": 2.13, "HSE06": 3.68, "dielectric-dependent hybrid": 3.61}, "dielectric-dependent_hybrid's_share_of_exact_exchange": 0.159, "space_group": {"r²SCAN+rVV10": "C2, with a polar distortion", "PBEsol": "C2, with a polar distortion", "LDA": "C2, with a polar distortion"}, "a_b_c_A": {"r²SCAN+rVV10": [4.633, 4.633, 2.992], "PBEsol": [4.701, 4.701, 2.989], "LDA": [4.572, 4.572, 2.965]}, "angles_deg": {"r²SCAN+rVV10": [86.7, 86.7, 94.7], "PBEsol": [86.9, 86.9, 96.8], "LDA": [86.8, 86.8, 94.0]}, "volume_per_formula_unit_A3": {"r²SCAN+rVV10": 31.88, "PBEsol": 32.68, "LDA": 30.81}, "mean_polar_shift_of_Ti_along_a_b_c_A": {"r²SCAN+rVV10": [0.118, -0.118, 0.0], "PBEsol": [0.137, -0.137, 0.0], "LDA": [0.102, -0.102, 0.0]}, "polarisation_of_the_ions'_shifts_by_formal_charges_uC_per_cm2": {"r²SCAN+rVV10": 59.8, "PBEsol": 65.4, "LDA": 56.8}, "what_explains_them_in_r²SCAN+rVV10": {"by_element": {"Ti": {"mean_bond_A": 1.952, "shortest_bond_A": 1.825, "coordination": 5.3, "largest_shift_A": 0.43, "mean_PBEsol_born_charge_along_a_b_c_e": [4.79, 4.79, 7.01]}, "P": {"mean_bond_A": 1.559, "shortest_bond_A": 1.518, "coordination": 3.9, "largest_shift_A": 0.85, "mean_PBEsol_born_charge_along_a_b_c_e": [4.34, 4.34, 4.26]}, "O": {"largest_shift_A": 0.75, "mean_PBEsol_born_charge_along_a_b_c_e": [-2.26, -2.26, -3.19]}, "N": {"largest_shift_A": 0.48, "mean_PBEsol_born_charge_along_a_b_c_e": [-2.86, -2.86, -2.95]}}, "framework's_bonds": {"ideal": 48, "lost": 4, "new": 2}, "valence_edge": {"over_the_mean_potential_at_the_oxygen_cores_eV": 122.98, "elements'_shares": {"O": 0.5, "N": 0.39, "Ti": 0.11}}, "conduction_edge": {"over_the_mean_potential_at_the_oxygen_cores_eV": 125.52, "elements'_shares": {"Ti": 0.91, "O": 0.07}}}, "changes": {"from": "rutile TiO₂, stress-free", "1000 over the mean static permittivity": {"r²SCAN+rVV10": 29.2, "PBEsol": 34.1, "LDA": 24.3, "methods_agree_on_the_sign": "yes"}, "the permittivity between fields of ±1 MV/cm along the most polarisable axis": {"r²SCAN+rVV10": -253.6, "PBEsol": -368.0, "LDA": -220.1, "methods_agree_on_the_sign": "yes"}, "the gap, in eV": {"r²SCAN+rVV10": 0.34, "PBEsol": 0.52, "LDA": 0.29, "HSE06": 0.28, "dielectric-dependent hybrid": 0.61, "methods_agree_on_the_sign": "yes"}}, "a_further_search": "A search three times as long as the first, from another seed, ended no more than 0.5 meV per formula unit lower in PBEsol.", "r²SCAN+rVV10_structure": {"cell_A": [[4.435, 4.435, 0.276], [4.818, -4.818, 0.0], [-4.797, 0.021, -6.116]], "fractional_positions": {"Ti": "0.3256 0.9033 0.7392; 0.1744 0.6641 0.2608; 0.2500 0.2597 0.5000; 0.0748 0.0206 0.0241; 0.7500 0.7265 0.5000; 0.4252 0.4965 0.9759", "P": "0.8303 0.4745 0.8167; 0.6697 0.1578 0.1833", "O": "0.3423 0.1778 0.7433; 0.3178 0.5487 0.7329; 0.0345 0.7192 0.4509; 0.4655 0.7683 0.5491; 0.1822 0.3158 0.2671; 0.1577 0.9345 0.2567; 0.9699 0.9929 0.7446; 0.8679 0.6671 0.7686; 0.6127 0.2832 0.6022; 0.8873 0.1810 0.3978; 0.6321 0.3985 0.2314; 0.7237 0.0487 0.9886; 0.5301 0.7483 0.2554; 0.7763 0.5601 0.0114", "N": "0.1079 0.4521 0.9514; 0.3921 0.0007 0.0486"}}, "notes_on_the_results": {"doubts": ["The rutile cell is partly rebuilt, since its framework has 2 bonds that the ideal phase lacks.", "In r²SCAN+rVV10 and the LDA the cell is polar, so its permittivity may be a frozen ferroelectric's, and far from that at room temperature."]}, "run_times": ["a search with the learned potential PET-MAD, 4 runs (24 atoms): 184 to 513 s each on 16 vCPUs (AMD EPYC).", "a search with the learned potential PET-MAD, 3 runs (24 atoms): 261 to 347 s each on 32 vCPUs (AMD EPYC, Intel Xeon).", "PBEsol relaxation in VASP, 22 runs (24 atoms): 101 to 1,282 s each on 16 vCPUs (AMD EPYC, Intel Xeon).", "PBEsol forces on displaced atoms in VASP, 9 runs (24 atoms): 797 to 1,278 s each on 16 vCPUs (AMD EPYC, Intel Xeon).", "r²SCAN+rVV10 relaxation in VASP, 4 runs (24 atoms): 417 to 1,213 s each on 16 vCPUs (AMD EPYC, Intel Xeon).", "PBEsol permittivity and Born charges by perturbation theory in VASP, 3 runs (24 atoms): 562 to 1,281 s each on 16 vCPUs (AMD EPYC, Intel Xeon).", "r²SCAN+rVV10 forces on displaced atoms in VASP, 11 runs (24 atoms): 323 to 1,176 s each on 16 vCPUs (AMD EPYC, Intel Xeon).", "r²SCAN+rVV10 relaxation under constant forces in VASP (24 atoms): 823 s on 16 vCPUs (AMD EPYC).", "r²SCAN+rVV10 levels on a fine mesh in VASP (24 atoms): 403 s on 16 vCPUs (AMD EPYC).", "PBEsol relaxation under constant forces in VASP (24 atoms): 295 s on 16 vCPUs (AMD EPYC).", "PBEsol levels on a fine mesh in VASP, 4 runs (24 atoms): 292 to 387 s each on 16 vCPUs (AMD EPYC).", "LDA relaxation in VASP, 3 runs (24 atoms): 89 to 659 s each on 16 vCPUs (AMD EPYC).", "LDA forces on displaced atoms in VASP, 6 runs (24 atoms): 237 to 706 s each on 16 vCPUs (AMD EPYC, Intel Xeon).", "LDA permittivity and Born charges by perturbation theory in VASP (24 atoms): 1,108 s on 16 vCPUs (AMD EPYC).", "LDA relaxation under constant forces in VASP (24 atoms): 299 s on 16 vCPUs (AMD EPYC).", "LDA levels on a fine mesh in VASP (24 atoms): 458 s on 16 vCPUs (AMD EPYC).", "HSE06 single point in VASP, 3 runs (24 atoms): 542 to 822 s each on 32 vCPUs (AMD EPYC, Intel Xeon).", "dielectric-dependent hybrid single point in VASP (24 atoms): 513 s on 32 vCPUs (AMD EPYC).", "a relaxation with the learned potential PET-MAD, 2 runs (24 atoms): 37 to 67 s each on 8 vCPUs (AMD EPYC)."]}